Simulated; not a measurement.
{"formula": "Ca4(CN2)N2", "space_group": "Pnma", "property": "point defect", "of": {"defect": "interstitial Li"}, "method": {"name": "HSE06 supercell at one k-point, with the atoms held where r²SCAN left them after a search in PBEsol, and corrected for its size", "program": "VASP 6.6.1, with our DFT code for the band gap and the permittivities, and pydefect 0.10.1 for the correction"}, "notes": ["Charges from +1 to −1 were calculated, in a supercell of 108 atoms whose images lie 10.7 Å apart. There, at one mean-value k-point, away from Γ, VASP relaxed seven defect structures with PBEsol, and then, with r²SCAN, the best at each charge that the defect held. A relaxation stops, often at its first step in the second functional, once it is predicted to gain under 4 meV more in the first or 8 meV in the second, and that gain is counted. One that runs out of steps may have up to 50 meV left. The size correction (after Kumagai and Oba) uses a static permittivity of 14.1 to 16.0 by axis.", "Only its likeliest places were calculated, so a lower one may have been missed. Only the nearest neighbours are listed, so longer bonds may be left out.", "The remaining notes are on the crystal's structure and ground state.", "The gap in r²SCAN is typically 20 to 30% too narrow, by our tests."], "caution": "Some of these results are doubtful; see the notes after them.", "structure": {"cell": {"a": 11.414, "b": 3.555, "c": 13.841}, "sites": [["Ca", "4c", 0.1133, 0.25, 0.1718], ["Ca", "4c", 0.1403, 0.25, 0.7605], ["Ca", "4c", 0.3764, 0.25, 0.8845], ["Ca", "4c", 0.3797, 0.25, 0.46], ["C", "4c", 0.3603, 0.25, 0.0873], ["N", "4c", 0.2332, 0.25, 0.3154], ["N", "4c", 0.2672, 0.25, 0.0423], ["N", "4c", 0.4543, 0.25, 0.1318], ["N", "4c", 0.5003, 0.25, 0.6167]], "relaxed_in": "r²SCAN", "starting_structure": "a calculated one from the Materials Project"}, "values": {"host_band_gap_eV": 2.79, "stable_charges": null, "transition_levels": null}, "ground_state": {"method": "r²SCAN", "program": "our DFT code", "energy_above_hull_meV_per_atom": 0, "magnetic_order": "none"}, "notes_on_the_results": {"notes": ["VASP then ran HSE06 on four of the defect's structures and on the perfect cell, with the atoms held. Those are the states that were stable in r²SCAN or might become so, and the hybrid hasn't tested any other charge. The valence-band top is the perfect cell's highest level, moved by r²SCAN's step from its k-point to the true top, and the gap of 2.8 eV is HSE06's by our DFT code.", "The study in r²SCAN has these doubts. At a charge of 0 the electron is loosely trapped. In our tests such ones came out up to 1.1 eV deeper than in HSE06, so that charge's energy and levels aren't settled. A charge more negative than 0 would be unusual for this defect, and isn't counted. That charge may be the lowest in mid-gap, so the energy there isn't settled. Whether a charge more negative than 0 is stable isn't known, since that turns on an energy that this method can't give. The hybrid ran only on its structures, so a level beside a charge of −1 isn't settled here either.", "As the Fermi level rises through the gap, the defect's charge seems to go from +1 to −1. (+1/−1) isn't settled: at a charge of 0, the study in r²SCAN, with self-interaction taken out, traps its electron, and the hybrid binds it less than that study does, and by under 0.6 eV if at all, on a structure from that study. Whatever that state's energy, the charges +1 and −1 cross 2.08 eV above the valence-band top and 0.71 eV below the conduction-band bottom, so the donor level is at least that deep. The charge of −1 may not be stable at all, since the state at a charge of 0 may lie lower.", "Counting from the valence-band top, the study from r²SCAN's energies, in the same gap, has (+1/0) at 1.97 eV; (0/−1) at 2.00 eV. That study's energy at a charge of 0 isn't plain r²SCAN's, whose self-interaction tends to spread a carrier. The trapped electron's energy is taken from its orbital, as calculated in the same structure without that carrier. Not all of that study's levels are settled.", "At a charge of +1, it has 4 N at 2.03 to 2.44 Å and 2 C at 2.32 Å, and one N atom has moved 0.9 Å towards it. At a charge of −1, it has 3 N at 1.88 to 2.15 Å and 2 C at 2.07 to 2.14 Å.", "With self-interaction taken out, the study in r²SCAN traps an electron 0.81 eV from the conduction-band bottom, at a charge of 0. Methods can differ by half an eV or more on such a carrier, even on one structure.", "At a charge of −1 the defect has more electrons than its kind usually holds. The extra electrons may be trapped on the host's atoms beside it, and no run shows whether they would be lower if trapped far away.", "These further numbers aren't settled. A state at a charge of 0 isn't counted, since a carrier is bound less than in r²SCAN with its self-interaction taken out. If it is counted, then by HSE06's own states, at +1, 0 and −1, the metastable (+1/0) lies 0.50 eV below the conduction-band bottom.", "HSE06 often makes so wide a gap too narrow, by a few tenths of an eV or, in the widest, by over 2 eV, so levels may lie further from one edge or both than is given, and one just inside the true gap may be missed."], "on_the_method": {"known_error": "This sort of defect wasn't checked systematically, but donors' levels deeper than 0.1 eV were 0.3 eV from measured ones on average, and anion vacancies' 0.5 eV."}}, "run_times": {"this_property": ["Our DFT code, r²SCAN single point (36 atoms, 20 k-points): 26 s on 4 vCPUs (Intel Xeon Platinum 8259CL).", "Our DFT code, HSE06 single point with band energies (36 atoms, 24 k-points, bands at 1 k-point): 2.7 min on 32 vCPUs (Intel Xeon).", "Our DFT code, r²SCAN single point with band energies (36 atoms, 48 k-points, bands at 4 k-points): 22 s on 4 vCPUs (AMD EPYC 9R45).", "Our DFT code, r²SCAN DFPT Γ-point phonons, permittivity and Born charges with their ground state (36 atoms, 28 k-points, further k-points of its own for the field's response): 89 s on 16 vCPUs (AMD EPYC).", "pydefect, finite-size charge corrections, 16 runs: 2 to 12 s each on 4 vCPUs (AMD EPYC), summing to 65 s.", "Its runs, timed or not, include those on the perfect crystal, and the semilocal search for the defect's structures."]}}